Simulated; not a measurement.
{"fragment": "Nb(CH3)3Cl2", "formula": "NbC3H9Cl2", "covered_by": "Nb*, 26 in the cell, or 16.9 a nm²", "face": "NbSi₂(10-12)", "about": "Part of a network of reactions for the thermal atomic layer deposition of NbSi2 on itself. The slab was cut from the crystal at rev-vdW-DF2's lattice (a = 4.810, c = 6.607 Å), and is 7.6 Å thick, with its lowest 52% of atoms held and Si outermost. In rev-vdW-DF2 it had the lowest surface energy, by only 1 to 3%, of 24 endings of 6 low-index faces that aren't polar, each in its smallest cell, at chemical potentials midway between those of the film's equilibria with its two neighbouring solids. In rev-vdW-DF2's tests of this slab with Cl, CO and an adatom, a finer k-mesh than the energies' moved an energy of adsorption by up to 0.006 eV (0.5%), a wider cell (where the site was the same) by 0.01 eV (1.0%), and more held layers by 0.03 eV (2.5%), where the percentages are of those energies' mean size.", "method": "Plane-wave PAW DFT in our DFT code. rev-vdW-DF2 made the structures and vibrations, from starts that learned potentials proposed, and r²SCAN+rVV10, optB88-vdW and RPBE are single points on those structures. optB88-vdW is close kin to rev-vdW-DF2, so their agreement shows little. RPBE has no dispersion, so it binds large fragments too weakly, to the slab and to each other. A star marks what is adsorbed. Energies are electronic, with no zero-point energy unless they say so. PET-MAD ran with D3 dispersion. The slab is Nb27Si60, with its lowest 45 atoms held, in a cell of 1.53 nm² by 27.5 Å, with a dipole correction. Its k-mesh is 2×2 shifted for structures and 3×3 shifted for energies, which are extrapolated from a Gaussian smearing of 0.2 eV. Each energy had a search for lower electronic states. rev-vdW-DF2's also tested for a magnet, and the other methods have spin only where it found one. In a bond or a structure the slab's atoms are marked (s) and the layer's (l), and z is from the slab's highest atom under the layer alone. Atoms count as bonded within 1.22 times the sum of their covalent radii plus 0.1 Å, and hollows of different stacking aren't told apart. Wavenumbers are with the slab held still, so by the reduced mass the stretch of a bond to one of its atoms is too low, by up to about half where that atom is much the lighter. The layer is held still too, so the stretch of a heavy atom's bond to one of its light atoms can be several times too low. The layer serves as the surface. Its atoms stay near their places in the lowest arrangement found in which all touch the slab, and none of the slab's moves by over about 1.8 Å. Each energy is taken against that layer alone. Whatever the equation names is added to the whole layer. Whether such a layer would form, or last at a process's temperature, isn't tested here.", "the_layer_alone_in_rev-vdW-DF2": {"copies_by_their_bonds": {"Nb to 1 Si": 9, "Nb to 1 Nb and 2 Si": 4, "Nb to 2 Nb and 5 Si": 3, "Nb to 1 Nb and 3 Si": 3, "Nb to 3 Nb and 4 Si": 3, "Nb to 2 Nb and 3 Si": 2, "Nb to 1 Nb and 1 Si": 1, "Nb to 2 Nb and 4 Si": 1}, "contacts_of_bonding_length_between_copies": {"Nb–Nb": 82}, "it_rebuilds_the_face": "It moves atoms of the slab by up to about 1.8 Å."}, "known_errors": ["Against 9 binding energies of H, O and small molecules on Ru, Rh and Ir, derived from measurements, the mean absolute error was 0.33 eV (29% of the mean size) in rev-vdW-DF2, 0.49 (43%) in r²SCAN+rVV10, 0.33 (29%) in optB88-vdW and 0.29 (25%) in RPBE. In rev-vdW-DF2, all of them were too strong. RPBE's error is mostly that of NH₃ and two alkanes, which it binds too weakly or not at all. In rev-vdW-DF2, 7 differences between them of over 0.2 eV (0.61 on average) were 25% off, and 100% had the right sign. So rev-vdW-DF2 missed our pass mark (0.2 eV and 25%, with differences under 50% off and 85% right in sign). Trends between faces are barely tested. No measured case had a halogen, a precursor or a large ligand, or was on Mo or a compound.", "In all 26 whole reactions that were checked against tabulated enthalpies (of metal halides, carbonyls and RuO₄), all four methods put the way from the gaseous precursor to the film too far uphill, by a mean 1.6 to 1.9 eV a molecule (47% to 57% of the mean size). Their spread doesn't show this error, and how it's shared among the steps is unknown.", "That check is of clean faces. Among spectators only two values were checked, water's binding among O on Ru and CO's barrier to burning among O on Rh (with 0.44 of a layer, against the measured 0.5), and the mean absolute error was 0.18 eV (20% of the mean size) in rev-vdW-DF2, 0.33 (37%) in r²SCAN+rVV10, 0.18 (21%) in optB88-vdW and 0.27 (30%) in RPBE. These are too few for a pass.", "A lower arrangement may exist. A fragment that is no step's reactant has seldom had such a start.", "Of 161 random states and tops on covered faces, a search twice as long from another seed found one lower by over 0.1 eV for 29 (18%), by 1.12 eV at most, and only a higher one for 25. It found one for 1 of the 2 that had none.", "In 14 random cases with no spin in the narrower cells, VASP's r²SCAN+rVV10 gave the saddles' heights over their two ends within 0.008 eV of this program's on average (1.0% of their mean size), and 0.04 eV at worst."], "search": "The learned potential PET-MAD relaxed 112 starts, and then 96 changes to the lowest. The starts brought the free molecule down onto the layer, and as that could bond its centre to the surface, 72 more were docked. Another learned potential relaxed the lowest again, with more starts. DFT relaxed 5 of the proposed structures.", "reaction": "Nb(CH3)3Cl2(g) → Nb(CH3)3Cl2*", "its_energy_eV": {"covered": {"rev-vdW-DF2": -4.94, "r²SCAN+rVV10": -5.35, "optB88-vdW": -4.93, "RPBE": -3.31, "range": "2.04 eV, 44% of their mean size (0.42 eV without RPBE)", "signs": "agree"}, "clean": {"rev-vdW-DF2": -1.72, "r²SCAN+rVV10": -1.68, "optB88-vdW": -1.56, "RPBE": 0.41}}, "rise_from_the_clean_face_eV": {"rev-vdW-DF2": -3.22, "r²SCAN+rVV10": -3.67, "optB88-vdW": -3.36, "RPBE": -3.73, "range": "0.51 eV, 15% of their mean size (0.45 eV without RPBE)", "signs": "agree"}, "in_rev-vdW-DF2": {"bonded": "Nb to 4 Nb; C to 1 Nb (×2); H to 1 Nb (×3); Cl to 1 Nb; Cl to 2 Nb", "bonded_on_the_clean_face": "Nb to 3 Nb and 3 Si; C to 1 Si; C to 1 Nb; H to 1 Nb; Cl to 1 Nb (×2)", "bonds_to_the_slab_Å": {"Nb1–Nb(l)": [2.69, 2.89, 3.0, 3.01], "C2–Nb(l)": [2.22], "H4–Nb(l)": [2.25], "H5–Nb(l)": [2.2], "C6–Nb(l)": [2.28], "H9–Nb(l)": [2.22], "Cl14–Nb(l)": [2.48], "Cl15–Nb(l)": [2.58, 2.6]}, "own_bonds_Å": {"Nb1–C2": 2.35, "Nb1–C6": 2.39, "Nb1–C10": 2.27, "Nb1–Cl14": 2.48, "Nb1–Cl15": 2.74}, "bader_charge_e": -1.48, "bader_charges_e": {"Nb1": 1.36, "C2": -0.58, "C6": -0.58, "C10": -0.38, "Cl14": -0.62, "Cl15": -0.69}, "work_function_eV": {"the_layer_alone": 4.13, "with_it": 4.38}, "wavenumbers_cm-1": "65 67 85 97 108 121 139 160 164 170 192 199 218 227 264 292 324 350 371 385 413 430 472 530 560 573 583 1110 1126 1168 1297 1329 1352 1379 1394 1405 2619 2664 2671 2902 2924 2980 2981 2985 3060", "structure_Å": "Nb1 0.00 0.00 4.06; C2 1.81 1.47 4.33; H3 2.12 1.12 5.32; H4 1.60 2.58 4.44; H5 2.76 1.39 3.71; C6 -1.01 -2.16 4.20; H7 -1.87 -2.19 4.89; H8 -0.11 -2.37 4.80; H9 -1.08 -3.07 3.54; C10 0.33 -0.38 6.27; H11 1.21 -1.01 6.48; H12 0.45 0.58 6.81; H13 -0.55 -0.89 6.70; Cl14 -1.84 1.50 4.76; Cl15 2.14 -1.52 3.27; Nb(l) -1.48 1.40 2.31; Nb(l) -1.80 -1.49 2.17; Nb(l) 1.24 2.09 2.28; Nb(l) 0.66 -0.67 1.33; Nb(l) 3.58 -1.76 1.12"}, "doubts": ["Some of these results are doubtful; see the notes after them."], "notes_on_the_results": {"doubts": ["Nb(CH3)3Cl2* moves distant atoms of the slab or the layer by up to 1.4 Å, so its energy may include a change of the face itself.", "In rev-vdW-DF2 4 of 5 starts of Nb(CH3)3Cl2* didn't stay as they were. The lowest of those became Nb(CH3)2Cl2* + CH3*, 0.76 eV below the given state, which may be short-lived.", "On PET-MAD 69 of 112 starts of Nb(CH3)3Cl2* broke up, so it may split as it lands. Its state is only the lowest that stayed whole.", "The layer itself may not last. In rev-vdW-DF2 a structure of it in which one of the slab's atoms left its site lay 1.15 eV lower, and was set aside."]}, "run_times": ["a search for a fragment's layers with the learned potential PET-MAD (117 atoms): 2,998 s on 16 vCPUs (AMD EPYC).", "anneals by molecular dynamics, and relaxations with a learned potential, and not DFT (113 atoms): 100 s on one shared H100.", "relaxations with a learned potential, and not DFT, 2 runs (113 to 128 atoms): 2 to 31 s each on one shared H100.", "rev-vdW-DF2 relaxation of a slab in our DFT code, 10 runs (113 to 128 atoms): 235 to 1,282 s each on 16 vCPUs (AMD EPYC, Intel Xeon).", "rev-vdW-DF2 single point on a slab in our DFT code, with a search for lower electronic states, 6 runs (113 to 128 atoms): 80 to 1,737 s each on 16 vCPUs (AMD EPYC, Intel Xeon).", "a search for a fragment's poses with the learned potential PET-MAD (128 atoms): 2,600 s on 16 vCPUs (Intel Xeon).", "r²SCAN+rVV10 single point on a slab in our DFT code, with a search for lower electronic states, 3 runs (113 to 128 atoms): 300 to 338 s each on 16 vCPUs (AMD EPYC, Intel Xeon).", "optB88-vdW single point on a slab in our DFT code, with a search for lower electronic states, 3 runs (113 to 128 atoms): 162 to 182 s each on 16 vCPUs (Intel Xeon).", "RPBE single point on a slab in our DFT code, with a search for lower electronic states, 3 runs (113 to 128 atoms): 103 to 148 s each on 16 vCPUs (Intel Xeon).", "rev-vdW-DF2 force constants of an adsorbate by finite differences in our DFT code, 3 runs (128 atoms): 994 to 1,978 s each on 16 vCPUs (AMD EPYC, Intel Xeon)."]}